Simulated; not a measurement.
{"formula": "RbTiF4", "space_group": "Cmcm", "property": "refractive index and optical absorption", "method": {"name": "r²SCAN+U by independent particles, moved to HSE06's gap, without excitons, local fields, phonons or spin–orbit coupling", "program": "dft", "known_error": "We have no test on magnets, and in our tests on 54 other crystals with direct gaps over 1.2 eV, it missed the refractive index measured below the gap by 3% on average."}, "notes": ["In a magnet one shift for all transitions is crude, and those within an ion's own shell, which colour many such crystals, are missing.", "The onsets share the error of HSE06's gap. In our tests on 44 magnetic insulators of 3d metals, HSE06 missed the measured gap, mostly an edge of absorption, by 0.7 eV on average, and was usually too wide.", "The remaining notes are on the crystal's structure and ground state.", "In our tests on five chlorides and bromides, the gap in r²SCAN with a U was up to 1.5 eV too narrow. We have tested no fluoride, whose gap may be several eV too narrow.", "r²SCAN+U can choose the wrong magnetic order, or give one to a crystal that really has none.", "A U can give moments to a compound with one d electron that really has none, as it does the metal SrVO₃, and VO₂, whose ions really pair."], "caution": "Some of these results are doubtful; see the notes after them.", "structure": {"cell": {"a": 4.076, "b": 12.609, "c": 7.955}, "sites": [["Rb", "4c", 0, 0.2721, 0.25], ["Ti", "4a", 0, 0, 0], ["F", "4b", 0, 0.5, 0], ["F", "4c", 0, 0.0346, 0.25], ["F", "8f", 0, 0.1477, 0.5461]], "relaxed_in": "r²SCAN+U (U = 1.4 eV on Ti)", "starting_structure": "a calculated one, made by putting other elements into a structure from the Materials Project or the Crystallography Open Database and relaxing it with the learned potential PET-OMat"}, "values": {"refractive_index_at_long_wavelengths": 1.46, "electronic_permittivity": 2.14, "refractive_index_at_589_nm": 1.47, "refractive_index_at_589_nm_by_polarisation": {"along a": 1.46, "along b": 1.5, "along c": 1.46}, "birefringence_at_long_wavelengths": 0.044, "birefringence_at_589_nm": 0.046, "abbe_number": 65, "onset_of_direct_absorption_at_1_per_μm_eV": 5.36, "onset_above_band_gap_eV": 1.91, "onset_of_direct_absorption_at_10_per_μm_eV": 5.39, "direct_absorption_at_589_nm_per_μm": 0, "efficiency_of_an_ideal_solar_cell_0.5_μm_thick_by_direct_absorption_percent": 0.0}, "ground_state": {"method": "r²SCAN+U", "program": "dft", "energy_above_hull_meV_per_atom": 0, "magnetic_order": "antiferromagnetic"}, "notes_on_the_results": {"notes": ["Every transition is moved up by 1.27 eV, which makes the least direct gap 3.45 eV, as in HSE06. That is also its band gap.", "The transition across r²SCAN+U's least direct gap is forbidden or nearly so: its Kane energy 2|p|²/m is under 0.01 eV. No transition at that point up to 3.0 eV higher has a mean Kane energy of 1 eV.", "Direct absorption that is under 1 per μm, but can still matter in a thick piece, begins at the least direct gap of 3.45 eV.", "Some polarisation reaches 1 per μm at 5.35 eV, but from 5.63 to 7.91 eV none does, and only at 8.11 eV do they all. By axis, it is first reached at 5.35 eV along a, 8.11 eV along b and 5.35 eV along c. In between, the strongest absorption falls back to 0.01 per μm, at 5.96 eV.", "Up to 10 eV, the mean ε₂, smoothed by 0.1 eV, has peaks of 0.62 at 5.4 eV, 2.0 at 8.4 eV and 1.3 at 9.3 eV.", "A weaker band lies below the main absorption, and the onset at 1 per μm may be either's."]}, "run_times": {"this_property": ["HSE06 single point with band energies (24 atoms, 24 k-points, bands at 5 k-points, spin-polarised): 33 s on 16 vCPUs (AMD EPYC).", "r²SCAN+U single point with independent-particle optics (24 atoms, 150 k-points, 201 bands, k·p interpolation between the k-points, spin-polarised): 96 s on 16 vCPUs (AMD EPYC).", "r²SCAN+U single point with independent-particle optics (24 atoms, 150 k-points, 1 k-point for the optics, 57 empty bands, spin-polarised): 49 s on 16 vCPUs (AMD EPYC).", "Together these used 47 vCPU-minutes."]}}